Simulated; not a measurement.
{"step": "Si–H + H₂O → Si–OH + H₂", "site": "a dangling bond on Si, backed by two Ge and one O", "place": "0.4 Å into the Si₀.₇₅Ge₀.₂₅ from interface 4, the lower (001) face of Si₀.₇₅Ge₀.₂₅ under SiO₂", "stack": "HfO₂/SiO₂ on Si₀.₇₅Ge₀.₂₅(001)", "series": ["a molecule that takes the H off one passivated site (at H114, a dangling bond on Si, backed by two Ge and one O) in a stack of HfO₂/SiO₂ on Si₀.₇₅Ge₀.₂₅(001), by the molecule", "water at one passivated site (at H114, a dangling bond on Si, backed by two Ge and one O) in a stack of HfO₂/SiO₂ on Si₀.₇₅Ge₀.₂₅(001), by the passivant", "the step X–H + H₂O → X–OH + H₂ (X is the site's own atom), at the dangling bonds in a stack of HfO₂/SiO₂ on Si₀.₇₅Ge₀.₂₅(001)", "X–H + H₂O → X–OH + H₂ (X is the site's own atom), at the dangling bond that H114 leaves in a stack of HfO₂/SiO₂ on Si(001), and in stacks of the same bonding, by the channel's share of Ge"], "model": "The clean cell has 289 atoms and is 10.9 × 10.9 Å in the plane. It repeats 16 Å of Si₀.₇₅Ge₀.₂₅, 6 Å of amorphous SiO₂, 10 Å of amorphous HfO₂ and 6 Å of amorphous SiO₂, with no vacuum. The cell is a periodic stack of 16 Å of Si₀.₇₅Ge₀.₂₅(001), at Si's r²SCAN lattice in the plane, and 10 Å of amorphous HfO₂, of about 9.5 g/cm³, with 6 Å of amorphous SiO₂ between them on each side. The alloy is ordered, and its outermost plane on each face is all Si. The channel's two faces have 24 Si–O and 4 Si–H bonds, and 2 Si–Si between their own atoms. The film has just enough oxygen to close every shell. The learned potentials NEP89 and PET-MAD melted the film and cooled it over about 160 ps, with restraints that kept the faces' chosen bonds, the layers and a small dipole, and kept it from crystallising. It was chosen from several such quenches for a clean gap and a weak field in the channel, in r²SCAN, as HfO₂/SiO₂ on Si(001), whose elements were then changed. r²SCAN made and undid 12 defects in it, to let it settle, and relaxed its atoms and its period. A real interface has many local structures, and this is only one model.", "method": "Plane-wave PAW DFT in our DFT code, with waves that fade out about a cutoff of 510 eV and end at 561, the one k-point (¼, ¼, ¼) and 0.01 eV of Gaussian smearing. A model of springs sketched routes for this step, with its possible partners and the sides from which they meet. A learned potential followed those, and proposed 4 routes. The meta-GGA r²SCAN took a single point at each one's top, and relaxed the ends of each, with all atoms free in a fixed lattice. It ran a climbing-image nudged elastic band of five inner images on 4 of them, and the one with about the lowest top is given, with a preference for the named bonds and for low ends. The screened hybrid HSE06 then relaxed that route's ends and band again. The values in the double range-separated hybrid HISS are single points on HSE06's structures. The values in r²SCAN+rVV10 and the GGA RPBE are single points on r²SCAN's structures. The periodic images of each stage's fitted dipole are removed by this study's own model of layered dielectrics. Every functional's start, top and end were solved with a search for lower electronic states. This is one step at one site of one model, and another mechanism can be lower. The energies have no vibrations, tunnelling or temperature.", "known_errors": "Against 10 measured activation energies of H₂'s reaction with dangling bonds and of the H's loss, with zero-point terms, HSE06 was 0.35 eV off on average (16% of their size). That missed our marks, but beat predicting no change between like cases. The others' mean misses were: HISS 0.36 eV (17%), r²SCAN 0.39 eV (18%). At the Si and Ge of a channel, its barriers counted from H₂ in the gas were on average 0.33 eV too low (21%), and its energies to free an H atom 0.48 eV too high (18%). Some of the measured barriers count from H₂ dissolved in the oxide, which could move that first error by 0.1 eV (6%) either way. Those are all in Si, SiGe, SiC or SiO₂, and no other material's, passivant's or step's energy was checked. In 162 cases drawn at random, a wider search from another seed found a top over 0.1 eV lower in r²SCAN for 11, by up to 1.05 eV (65% of its barrier). In 124 cases, VASP's r²SCAN barrier on the same structures differed by 0.01 eV on average (0.9%).", "notes": ["In HSE06 the molecule starts bonded to Hf266, 1.16 eV under the separated parts, so the barrier from the start includes freeing it from there.", "In HSE06 the path passes a well of at least 0.22 eV, so it is more than one step, and only one of its tops was climbed.", "In r²SCAN another route's end, with the products placed otherwise, lies 0.59 eV under this one's, so the barrier from there is that much higher."], "conventions": "The reaction energy is the end's less the start's. Each is this route's own local minimum, with the reactants or the products side by side, and their lowest form can lie well under it. Atoms keep their numbers in the clean stack, but for added ones and the site's own H, which follow those, and z runs across the layers. Each near atom is given in one periodic image, so a bond may cross the cell's edge. An IAO charge is an atom's charge in our DFT code's intrinsic atomic orbitals.", "bonds_in_HSE06": {"broken": ["Si4–H290", "Hf266–O291", "O291–H293"], "formed": ["Si4–O291", "H290–H293"]}, "barrier_eV": {"HSE06": 2.43, "HISS": 2.62, "r²SCAN": 2.42, "r²SCAN+rVV10": 2.44, "RPBE": 2.28}, "reverse_barrier_eV": {"HSE06": 1.44, "HISS": 1.58, "r²SCAN": 1.44, "r²SCAN+rVV10": 1.44, "RPBE": 1.37}, "reaction_energy_eV": {"HSE06": 0.99, "HISS": 1.05, "r²SCAN": 0.98, "r²SCAN+rVV10": 1.0, "RPBE": 0.91}, "eV over the neutral passivated site alone and H₂O in the gas": {"start": {"HSE06": -1.16, "HISS": -1.3, "r²SCAN": -1.36, "r²SCAN+rVV10": -1.58, "RPBE": -0.67}, "top": {"HSE06": 1.27, "HISS": 1.33, "r²SCAN": 1.06, "r²SCAN+rVV10": 0.86, "RPBE": 1.61}, "end": {"HSE06": -0.17, "HISS": -0.25, "r²SCAN": -0.38, "r²SCAN+rVV10": -0.57, "RPBE": 0.24}}, "agreement_of_the_functionals": {"spread_of_the_barrier": "0.34 eV, or 14% of HSE06's barrier", "all_give_the_reaction_energy_one_sign": true}, "paths": {"HSE06": {"distance_along_it_angstrom": [0.0, 1.6, 3.8, 4.8, 6.51, 8.02, 10.09], "uncorrected_energy_eV": [0.0, 0.15, 1.03, 0.81, 1.42, 2.43, 0.98], "lengths_angstrom": {"Si4–H290": [1.5, 1.49, 1.48, 1.49, 1.49, 1.72, 2.32], "Si4–O291": [4.04, 3.77, 3.2, 3.48, 2.29, 1.77, 1.65], "Hf266–O291": [2.24, 2.26, 3.06, 3.15, 3.76, 3.91, 4.19], "H290–H293": [3.15, 2.57, 2.8, 2.01, 2.14, 1.1, 0.75], "O291–H293": [0.97, 0.96, 0.96, 0.96, 0.96, 1.15, 2.22]}}, "r²SCAN": {"distance_along_it_angstrom": [0.0, 1.51, 3.15, 4.54, 5.7, 6.86, 8.01], "uncorrected_energy_eV": [0.0, 0.18, 1.39, 1.59, 2.43, 1.13, 0.97], "lengths_angstrom": {"Si4–H290": [1.5, 1.49, 1.49, 1.51, 1.71, 2.29, 2.32], "Si4–O291": [4.03, 3.65, 2.74, 1.94, 1.79, 1.65, 1.65], "Hf266–O291": [2.24, 2.26, 3.36, 3.78, 3.9, 3.89, 4.17], "H290–H293": [3.12, 2.31, 2.2, 2.24, 1.12, 0.74, 0.75], "O291–H293": [0.97, 0.96, 0.96, 0.96, 1.15, 2.0, 2.23]}}}, "hydrogen's_vibrations_in_r²SCAN": {"moving_atoms_with_all_others_held": ["H290", "H293"], "harmonic_modes_per_cm": {"start": [531, 628, 773, 1141, 2070, 3497], "top": ["1363i", 493, 991, 1136, 1681, 1946], "end": [245, 313, 469, 630, 704, 4298]}, "zero_point_energy_to_add_eV": {"barrier": {"H": -0.148, "D": -0.105}, "reverse_barrier": {"H": -0.026, "D": -0.018}, "reaction_energy": {"H": -0.123, "D": -0.087}}}, "rates": {"about": "Estimates as (kT/h) exp(−barrier/kT), with any zero-point term above, and with no entropy or tunnelling. They are for atoms that already lie as at that end, so the supply of a reactant isn't in them. A barrier under 0.15 eV has none, nor has a path with no top between its ends, or an end that is held or that lies over a dip. The isotope ratio is from the harmonic partition functions of the modes above. An error of 0.1 eV is a factor of 18 at 125 °C, and of 6 at 400 °C.", "forward at 125 °C": {"log10_per_second": {"HSE06": -16.0, "HISS": -18.4, "r²SCAN": -15.8, "r²SCAN+rVV10": -16.1, "RPBE": -14.1}, "spread_in_decades": 4.3, "rate_over_that_with_D_for_every_moving_H": 4.0}, "forward at 400 °C": {"log10_per_second": {"HSE06": -3.9, "HISS": -5.4, "r²SCAN": -3.9, "r²SCAN+rVV10": -4.0, "RPBE": -2.8}, "spread_in_decades": 2.6, "rate_over_that_with_D_for_every_moving_H": 2.5}, "reverse at 125 °C": {"log10_per_second": {"HSE06": -5.0, "HISS": -6.8, "r²SCAN": -5.0, "r²SCAN+rVV10": -5.0, "RPBE": -4.1}, "spread_in_decades": 2.7, "rate_over_that_with_D_for_every_moving_H": 2.2}, "reverse at 400 °C": {"log10_per_second": {"HSE06": 2.6, "HISS": 1.5, "r²SCAN": 2.6, "r²SCAN+rVV10": 2.6, "RPBE": 3.1}, "spread_in_decades": 1.6, "rate_over_that_with_D_for_every_moving_H": 2.0}}, "electrons_in_HSE06": {"gap of Si₀.₇₅Ge₀.₂₅, eV": 0.91, "start": {"iao_charges": {"H290": -0.16, "O291": -0.69, "H292": 0.43, "H293": 0.42, "Si4": 0.74}}, "top": {"iao_charges": {"H290": -0.22, "O291": -0.76, "H292": 0.4, "H293": 0.34, "Si4": 0.96}}, "end": {"iao_charges": {"H290": -0.04, "O291": -0.85, "H292": 0.4, "H293": 0.07, "Si4": 1.11}}}, "ends_in_HSE06": {"start": [{"atom": "H290", "bonds_angstrom": {"Si4": 1.498}}, {"atom": "O291", "bonds_angstrom": {"H292": 0.965, "H293": 0.972, "Hf266": 2.242}, "bond_angles_degrees": [109.9, 122.8, 123.7]}, {"atom": "H292", "bonds_angstrom": {"O291": 0.965}}, {"atom": "H293", "bonds_angstrom": {"O291": 0.972}}, {"atom": "Si4", "bonds_angstrom": {"H290": 1.498, "O110": 1.629, "Ge10": 2.354, "Ge15": 2.361}, "bond_angles_degrees": [104.8, 106.0, 107.4, 111.8, 112.6, 113.5]}], "end": [{"atom": "H290", "bonds_angstrom": {"H293": 0.75}}, {"atom": "O291", "bonds_angstrom": {"H292": 0.968, "Si4": 1.648}, "bond_angles_degrees": [107.3]}, {"atom": "H292", "bonds_angstrom": {"O291": 0.968}}, {"atom": "H293", "bonds_angstrom": {"H290": 0.75}}, {"atom": "Si4", "bonds_angstrom": {"O110": 1.62, "O291": 1.648, "Ge10": 2.367, "Ge15": 2.386}, "bond_angles_degrees": [99.9, 101.7, 104.6, 109.8, 117.9, 119.5]}]}, "near_atoms_in_HSE06_angstrom": {"start": {"H293": [0.28, -0.13, -2.78], "H290": [-0.25, -0.24, 0.32], "O291": [-0.58, -0.47, -2.47], "Si4": [-0.9, -0.82, 1.54], "H292": [-0.61, -0.44, -1.51], "O115": [2.12, 1.86, 0.29], "O152": [0.2, 2.63, -1.27], "O110": [-2.0, -1.91, 1.05], "Si185": [1.81, 2.33, -1.21], "O199": [2.26, 1.14, -2.21], "Ge15": [0.65, -2.02, 2.87], "Ge10": [-2.13, 0.76, 2.79], "O155": [-2.65, -2.22, -1.93], "Si5": [2.56, 2.5, 1.74], "O108": [3.36, -2.05, 1.38], "Si13": [0.73, 3.47, 2.85], "Si14": [3.57, 0.74, 2.87], "O192": [0.62, -2.31, -4.18], "Ge23": [2.08, -0.57, 4.2], "Hf266": [-1.9, -1.78, -3.73], "Si3": [-2.96, -3.14, 1.53], "O134": [1.49, 0.08, -4.36], "Si18": [-0.65, 2.07, 4.18], "Si211": [2.45, 1.31, -3.84], "O267": [-1.79, 2.19, -3.93], "O187": [-2.92, 0.03, -4.13], "Si203": [-3.61, -3.4, -1.34], "O113": [-3.2, -3.96, 0.14], "Si224": [-3.31, 1.56, -3.81], "Si166": [1.8, -1.42, -4.91], "O210": [1.84, 2.75, -4.14], "Si19": [-3.43, -0.67, 4.21], "O145": [-1.25, -3.8, -3.8], "Si29": [0.67, 0.74, 5.61], "O219": [-1.53, -1.27, -5.82]}, "top, those over 0.1 Å from the start": {"H293": [0.0, 0.0, 0.0], "H290": [0.41, 0.24, 1.0], "O291": [-1.01, -0.46, -0.31], "Si4": [-0.93, -0.75, 1.44], "H292": [-1.43, -1.14, -0.9], "O110": [-2.11, -1.9, 1.31], "Ge15": [0.57, -2.02, 2.79], "O155": [-2.42, -2.16, -1.9], "O192": [0.54, -2.2, -4.04], "Hf266": [-1.88, -1.85, -3.86], "Si3": [-3.02, -3.19, 1.61], "O134": [1.5, 0.16, -4.46], "O187": [-2.74, 0.04, -4.07], "Si203": [-3.46, -3.32, -1.31]}, "end, those over 0.1 Å from the start": {"H293": [0.8, 0.68, 1.22], "H290": [0.6, 0.73, 1.94], "O291": [-0.56, -0.5, -0.09], "Si4": [-1.0, -0.87, 1.45], "H292": [-1.12, -1.02, -0.68], "O115": [2.23, 1.93, 0.25], "O110": [-2.19, -1.94, 1.21], "O155": [-2.47, -2.2, -1.91], "O192": [0.54, -2.2, -4.03], "Hf266": [-1.9, -1.85, -3.82], "Si3": [-3.07, -3.24, 1.59], "O134": [1.49, 0.16, -4.46], "O187": [-2.75, 0.04, -4.07], "Si203": [-3.5, -3.35, -1.32]}}, "other_routes_in_r²SCAN": ["Its top lies 0.01 eV over the given one's.", "Its top lies 0.04 eV over the given one's.", "Its top lies 0.08 eV over the given one's."], "run_times": ["r²SCAN relaxation in our DFT code (289 atoms): 197 s on 16 vCPUs (AMD EPYC).", "r²SCAN single point with a search for lower states in our DFT code, 4 runs (289 to 292 atoms): 242 to 427 s each on 32 vCPUs (AMD EPYC, Intel Xeon).", "sketches of the reaction's routes from a model of springs: 5 s on 2 vCPUs (AMD EPYC).", "searches for saddles and their ends with a learned potential, and not DFT (292 atoms): 103 s on one shared H100.", "r²SCAN single point in our DFT code, 4 runs (292 atoms): 93 to 217 s each on 16 vCPUs (AMD EPYC, AMD EPYC 9755, Intel Xeon).", "r²SCAN relaxation of a reaction's end in our DFT code, 8 runs (292 atoms): 197 to 766 s each on 16 vCPUs (AMD EPYC, AMD EPYC 9755, AMD EPYC 9R45, Intel Xeon).", "r²SCAN elastic band in our DFT code, 4 runs (292 atoms): 1,977 to 2,702 s each on 32 vCPUs (Intel Xeon).", "HSE06 relaxation in our DFT code (289 atoms): 642 s on 32 vCPUs (AMD EPYC).", "HSE06 single point with a search for lower states in our DFT code (289 atoms): 87 s on one H200.", "HSE06 relaxation of a reaction's end in our DFT code (292 atoms): 717 s on 32 vCPUs (Intel Xeon).", "HSE06 relaxation of a reaction's end in our DFT code (292 atoms): 27 s on one H100.", "HSE06 elastic band in our DFT code (292 atoms): 313 s on one H100.", "HSE06 single point with a search for lower states in our DFT code, 3 runs (292 atoms): 79 to 81 s each on one H100.", "HISS single point with a search for lower states in our DFT code, 4 runs (289 to 292 atoms): 97 to 123 s each on one H100.", "RPBE single point with a search for lower states in our DFT code, 4 runs (289 to 292 atoms): 91 to 186 s each on 32 vCPUs (AMD EPYC, Intel Xeon).", "r²SCAN+rVV10 single point with a search for lower states in our DFT code, 4 runs (289 to 292 atoms): 119 to 537 s each on 32 vCPUs (AMD EPYC, AMD EPYC 9755, Intel Xeon).", "r²SCAN displacements of hydrogen in our DFT code, 3 runs (292 atoms): 526 to 1,626 s each on 16 vCPUs (AMD EPYC, AMD EPYC 9755)."]}